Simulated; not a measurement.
{"formula": "La4IrSi", "space_group": "P2_1/m", "property": "electric field gradients and quadrupole couplings", "method": {"name": "r²SCAN", "program": "dft", "known_error": "These runs use the DFT code's usual PAW data, as the ground state did."}, "notes": ["The gradients are for atoms at rest. Vzz is the tensor's principal value of largest size. A coupling is the size of eQVzz/h, for the isotope's tabulated quadrupole moment Q (Stone, IAEA, INDC(NDS)-0833, 2021). A site's number counts its element's sites in the structure's order.", "Spin–orbit coupling is left out, which can move the gradients at and beside Ir. In our tests it moved some heavy elements' by next to nothing, and Bi's in Bi₂Se₃ by over half.", "At La1, La2, La3 and Si, a coarser mesh of k-points may change the gradient by up to a quarter, or by 0.04 × 10²¹ V/m² where it is small.", "The gradients are those of the magnetic state, whose order, uneven filling of the orbitals or slight distortion can give a site a gradient or an asymmetry that the structure's symmetry forbids. Where it makes a site's atoms differ, the largest is given. An NQR line leaves out the hyperfine field of that order, which would split it."], "caution": "Some of these results are doubtful; see the notes after them.", "structure": {"cell": {"a": 6.473, "b": 6.997, "c": 8.068, "beta": 91.33}, "sites": [["La", "2e", 0.0979, 0.25, 0.1003], ["La", "2e", 0.8639, 0.25, 0.5969], ["La", "4f", 0.4135, 0.5004, 0.7719], ["Ir", "2e", 0.7103, 0.25, 0.931], ["Si", "2e", 0.3112, 0.25, 0.4547]], "relaxed_in": "r²SCAN", "starting_structure": "a calculated one from the Alexandria database"}, "values": {"sites": {"La1": {"Vzz_1e21_V_per_m2": 12.7, "asymmetry": 0.86, "isotope": "139La", "quadrupole_coupling_size_MHz": 63.1, "highest_NQR_line_MHz": 12.5}, "La2": {"Vzz_1e21_V_per_m2": -6.55, "asymmetry": 0.02, "isotope": "139La", "quadrupole_coupling_size_MHz": 32.6, "highest_NQR_line_MHz": 6.99}, "La3": {"Vzz_1e21_V_per_m2": -14.6, "asymmetry": 0.68, "isotope": "139La", "quadrupole_coupling_size_MHz": 72.9, "highest_NQR_line_MHz": 14.9}, "Ir": {"Vzz_1e21_V_per_m2": -23.8, "asymmetry": 0.91, "Vzz_axis": "along b", "isotope": "191Ir", "quadrupole_coupling_size_MHz": 470, "highest_NQR_line_MHz": 266}, "Si": {"Vzz_1e21_V_per_m2": -1.86, "asymmetry": 0.17}}}, "ground_state": {"method": "r²SCAN", "program": "dft", "energy_above_hull_meV_per_atom": 80, "magnetic_order": "ferromagnetic", "kind_of_order_is_decided_in_this_method": false}, "notes_on_the_results": {"notes": ["By Löwdin's projections in the DFT code, Ir's d orbitals hold 8.03 electrons, and dxy + dx²−y² − (dxz + dyz)/2 − dz² is −0.03, with z along the axis of Vzz. These counts move charge from anions to cations, so they compare only between sites with like neighbours, and to about 0.03 electron. A positive imbalance makes Vzz more positive, but uneven p orbitals, which aren't counted, often outweigh it.", "The gradient at Ir is less sure than the known error says.", "Where the asymmetry is near 1, Vzz's sign and axis say little.", "The remaining notes are on the crystal's structure and ground state.", "The magnetic order is undecided, since a rougher run with opposed spins, which are slight within the atomic spheres, ended near or below parallel spins and wasn't followed up. DFT often gives a metal weak moments that the real one lacks, so this one's may not be real."]}, "run_times": {"this_property": ["r²SCAN single point with electric field gradients (12 atoms, 560 k-points, spin-polarised): 3.4 min on 16 vCPUs (Intel Xeon).", "r²SCAN single point with electric field gradients on a coarser k-mesh as a check (12 atoms, 252 k-points, spin-polarised): 2.5 min on 16 vCPUs (Intel Xeon).", "r²SCAN single point, 2 runs (12 atoms, 252 k-points, spin-polarised): 92 s to 2.0 min each on 16 vCPUs (AMD EPYC).", "Together these used 2.5 vCPU-hours."]}}